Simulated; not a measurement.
{"formula": "WN2", "space_group": "Fd-3m", "property": "point defect", "of": {"defect": "Mo on W's site"}, "method": {"name": "HSE06 supercell at one k-point, with the atoms held where r²SCAN left them after a search in PBEsol, and corrected for its size", "program": "VASP 6.6.1, with our DFT code for the band gap and the permittivities, and pydefect 0.10.1 for the correction", "known_error": "Twelve levels of V to Ni in five semiconductors, none an oxide or halide, lay 0.2 eV too near the valence band on average and up to 0.75; those tests had no 4d or 5d guest."}, "notes": ["VASP then ran HSE06 on one of the defect's structures and on the perfect cell, with the atoms held. Those are the states that were stable in r²SCAN or might become so, with any other spin that lay lowest in PBEsol but that neither of the two could hold, and the hybrid hasn't tested any other charge. The valence-band top is the perfect cell's highest level, moved by r²SCAN's step from its k-point to the true top, and the gap of 1.4 eV is HSE06's by our DFT code. These values leave out spin–orbit coupling, which narrows the ground state's gap by 0.05 eV.", "Where Mo has a partly filled d or f shell, its levels are less sure, since its structures and spins come from semilocal functionals, and a hybrid too can misplace such a shell.", "An electron that might trap itself beside it wasn't sought. Only the nearest neighbours are listed, so longer bonds may be left out."], "caution": "The crystal's structure or ground state is in some doubt; see the notes after the results.", "structure": {"origin_choice": 2, "cell": {"a": 8.504}, "sites": [["W", "8a", 0.125, 0.125, 0.125], ["N", "16c", 0, 0, 0]], "relaxed_in": "r²SCAN", "starting_structure": "a calculated one from the Materials Project"}, "values": {"host_band_gap_eV": 1.38, "stable_charges": [0], "transition_levels": []}, "ground_state": {"method": "r²SCAN", "program": "our DFT code", "energy_above_hull_meV_per_atom": 166, "magnetic_order": "none"}, "notes_on_the_results": {"notes": ["Charges from +2 to −2 were calculated, in a supercell of 48 atoms whose images lie 12.0 Å apart. There, at one mean-value k-point, away from Γ, VASP relaxed 16 defect structures with PBEsol, and then, with r²SCAN, the best at each charge that the defect held. A relaxation stops, often at its first step in the second functional, once it is predicted to gain under 4 meV more in the first or 8 meV in the second, and that gain is counted. One that runs out of steps may have up to 50 meV left. The size correction (after Kumagai and Oba) uses a static permittivity of 24.", "The defect is neutral at every Fermi level, with no level found in the gap. No positive state was found to be stable in the gap. No negative state was found to be stable in the gap.", "Counting from the valence-band top, the study from r²SCAN's energies, in the same gap, has no level in the gap.", "At a charge of 0, it has 4 N at 1.83 Å, where W had 4 N at 1.84 Å.", "The remaining notes are on the crystal's structure and ground state.", "The crystal's relaxation moved far from the starting structure.", "The crystal's relaxation began in space group I-42d with 6 atoms in the primitive cell, and ended within 0.03 Å of the higher symmetry of space group Fd-3m.", "Another structure of this formula, one from the Materials Project in space group P6_3/mmc, lies 59 meV per atom below the crystal.", "At its size, the gap in r²SCAN is typically 20 to 40% too narrow, by our tests, and can be under half the real one."]}, "run_times": {"this_property": ["Our DFT code, r²SCAN single point (6 atoms, 6×6×6 k-mesh): 8 s on 4 vCPUs (AMD EPYC).", "Our DFT code, HSE06 single point with band energies (6 atoms, 5×5×5 k-mesh, bands at 1 k-point): 33 s on 16 vCPUs (AMD EPYC).", "Our DFT code, HSE06 single point (6 atoms, 5×5×5 k-mesh): 28 s on 16 vCPUs (AMD EPYC).", "Our DFT code, r²SCAN single point with band energies (6 atoms, 5×5×5 k-mesh, bands at 4 k-points): 5 s on 4 vCPUs (AMD EPYC).", "Our DFT code, r²SCAN DFPT Γ-point phonons, permittivity and Born charges with their ground state (6 atoms, 5×5×5 k-mesh, 8×8×8 k-mesh for the density and further k-points of its own for the field's response): 36 s on 16 vCPUs (AMD EPYC).", "pydefect, finite-size charge corrections, 15 runs: 2 to 3 s each on 4 vCPUs, summing to 33 s.", "Its runs, timed or not, include those on the perfect crystal, and the semilocal search for the defect's structures."]}}